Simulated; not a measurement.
{"formula": "MgNbFe4", "space_group": "F-43m", "property": "magnetic ground state among collinear orders", "method": {"name": "r²SCAN", "program": "dft", "known_error": "On metals of V to Ni other than oxides and halides in our tests, it told rightly whether a magnet has a net moment or is an antiferromagnet in 82 of 96, made strong magnets' net moments 14% too large on average, and gave moments to 13 of 22 that have no magnetic order. Its competing phases and elements may have used any of our builds. Put on one zero, their energies agreed within 0.13 meV per atom in nine of ten, but about one magnetic run in fifty ended in another state."}, "notes": ["The moments are spins alone, and a site's is that within a sphere whose radius is about 0.4 of its atom's shortest bond.", "The polarisation is averaged over about 0.1 eV.", "Moments that are too large can reverse the polarisation's sign, as they do in iron.", "r²SCAN puts the magnetic metals Cr, Fe and Co too low in energy beside many of their compounds, so one that has been made can seem unstable, most of all where that element is among its competing phases.", "In our tests r²SCAN made most magnetic metals' net moments too large, a few by over half. A weak moment can be several times too large, and even a large one may not be real."], "caution": "Some of these results are doubtful; see the notes after them.", "structure": {"cell": {"a": 6.869}, "sites": [["Mg", "4a", 0, 0, 0], ["Nb", "4c", 0.25, 0.25, 0.25], ["Fe", "16e", 0.6258, 0.6258, 0.6258]], "relaxed_in": "r²SCAN", "starting_structure": "a calculated one from the Open Quantum Materials Database"}, "values": {"magnetic_order": "ferrimagnetic", "kind_of_order_is_decided_in_this_method": true, "net_moment_μB_per_formula_unit": 7.13, "magnetisation_T": 1.03, "site_moments_μB": {"Mg": -0.15, "Nb": -1.16, "Fe": 2.36}, "spin_polarisation_at_fermi_level_percent": 41, "list_of_orders": [{"order": "the ground state's order (spins opposed in none of the Fe–Fe pairs at 2.41 Å, none at 2.44 Å, all of the Fe–Nb pairs at 2.85 Å and none of the Fe–Fe pairs at 4.21 Å)", "energy_meV_per_magnetic_atom": 0}, {"order": "spins opposed in half of the Fe–Fe pairs at 2.41 Å, none at 2.44 Å, 3/4 of the Fe–Nb pairs at 2.85 Å and half of the Fe–Fe pairs at 4.21 Å (0.4 μB on Nb)", "energy_meV_per_magnetic_atom": 126}, {"order": "spins opposed in 2/3 of the Fe–Fe pairs at 2.41 Å, none at 2.44 Å and 2/3 at 4.21 Å (no moment on Nb)", "energy_meV_per_magnetic_atom": 176}]}, "ground_state": {"method": "r²SCAN", "program": "dft", "energy_above_hull_meV_per_atom": 41}, "notes_on_the_results": {"notes": ["By their coarse meshes of k-points, the list's energies can be several meV off.", "This is the lowest state found from 16 collinear starts. The list's distances and energies, per Fe, are from rougher runs with fewer k-points, on the structure relaxed from parallel spins. Some spins of a parallel start turned over by themselves, so there is no relaxed parallel state to compare with. The list leaves out further states, from +231 up."]}}